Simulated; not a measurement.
{"formula": "GaAl2As3", "space_group": "Cc", "property": "point defect", "of": {"defect": "Si on Al's site", "site": ["Al", "4a", 0.0001, 0.2499, 0.4999]}, "method": {"name": "HSE06 supercell at one k-point, with the atoms held where r²SCAN left them after a search in PBEsol, and corrected for its size", "program": "VASP 6.6.1, with our DFT code for the band gap and the permittivities, and pydefect 0.10.1 for the correction", "known_error": "Twenty donors' levels were 0.13 eV from measured ones on average, but the eight deeper than 0.1 eV were 0.3 off and the worst 1.2."}, "notes": ["Only the nearest neighbours are listed, so longer bonds may be left out.", "A shallow level's depth isn't the hybrid's own, since the model takes its mass and permittivity from the study in r²SCAN.", "The remaining notes are on the crystal's structure and ground state.", "The gap in r²SCAN is typically 20 to 30% too narrow, by our tests."], "structure": {"cell": {"a": 6.948, "b": 12.043, "c": 6.948, "beta": 109.41}, "sites": [["Ga", "4a", 0, 0.0831, 0], ["Al", "4a", 0.0001, 0.2499, 0.4999], ["Al", "4a", 0.4993, 0.0834, 0.4999], ["As", "4a", 0.3745, 0.4166, 0.1248], ["As", "4a", 0.3749, 0.2501, 0.6251], ["As", "4a", 0.3752, 0.0834, 0.125]], "relaxed_in": "r²SCAN", "starting_structure": "a calculated one from the Alexandria database"}, "values": {"host_band_gap_eV": 2.08, "stable_charges": [1, 0], "transition_levels": [{"charges": "+1/0", "above_valence_band_eV": 2.04, "below_conduction_band_eV": 0.04, "kind": "shallow donor"}]}, "ground_state": {"method": "r²SCAN", "program": "our DFT code", "energy_above_hull_meV_per_atom": 3, "magnetic_order": "none"}, "notes_on_the_results": {"notes": ["Charges from +1 to −1 were calculated, in a supercell of 48 atoms whose images lie 10.6 Å apart. There, at one mean-value k-point, away from Γ, VASP relaxed 13 defect structures with PBEsol, and then, with r²SCAN, the best at each charge that the defect held. A relaxation stops, often at its first step in the second functional, once it is predicted to gain under 4 meV more in the first or 8 meV in the second, and that gain is counted. One that runs out of steps may have up to 50 meV left. The size correction (after Kumagai and Oba) uses a static permittivity of 11.2. Of two sites it is on the one that is lowest at a charge of +1, by 0.00 eV in PBEsol. Its other charges were started only there, and on another site its levels may differ.", "VASP then ran HSE06 on two of the defect's structures and on the perfect cell, with the atoms held. Those are the states that were stable in r²SCAN or might become so, and the hybrid hasn't tested any other charge. The valence-band top is the perfect cell's highest level, moved by r²SCAN's step from its k-point to the true top, and the gap of 2.1 eV is HSE06's by our DFT code.", "As the Fermi level rises through the gap, the defect's charge goes from +1 to 0. (+1/0) is shallow: no deeper state of its electron was found, and a hydrogen-like model with a calculated band mass of 0.35 free-electron masses binds it by roughly 0.038 eV. No negative state was found to be stable in the gap (though −1 misses by only 0.02 eV).", "Counting from the valence-band top, the study from r²SCAN's energies, in the same gap, has (+1/−1) at 2.03 eV.", "At a charge of +1, it has 4 As at 2.40 Å, where Al had 4 As at 2.46 Å."]}, "run_times": {"this_property": ["Our DFT code, r²SCAN single point (12 atoms, 36 k-points): 12 s on 4 vCPUs (AMD EPYC).", "Our DFT code, HSE06 single point with band energies (12 atoms, 36 k-points, bands at 1 k-point): 69 s on 16 vCPUs (AMD EPYC).", "Our DFT code, r²SCAN single point with band energies (12 atoms, 80 k-points, bands at 4 k-points): 15 s on 4 vCPUs (AMD EPYC).", "Our DFT code, r²SCAN DFPT Γ-point phonons, permittivity and Born charges with their ground state (12 atoms, 4×4×4 k-mesh, 6×6×6 k-mesh for the density and further k-points of its own for the field's response): 83 s on 16 vCPUs (AMD EPYC).", "pydefect, finite-size charge corrections, 14 runs: 2 to 3 s each on 4 vCPUs, summing to 29 s.", "Its runs, timed or not, include those on the perfect crystal, and the semilocal search for the defect's structures."]}}